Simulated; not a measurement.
{"formula": "SrCaAu3", "space_group": "Cmcm", "property": "relaxed structure and formation energy", "method": {"name": "r²SCAN", "program": "dft", "known_error": "On alloys and other crystals with few anions or none in our tests, it missed measured formation enthalpies by 0.05 eV per atom and volumes by 1.5% on average. Its competing phases and elements may have used any of our builds. Put on one zero, their energies agreed within 0.13 meV per atom in nine of ten, but about one magnetic run in fifty ended in another state."}, "notes": ["A learned potential took the relaxation's first steps, and DFT finished it. No distortion of lower symmetry was looked for, except any that an order of spins or orbitals brings, so the crystal may be unstable against one.", "The values with spin–orbit coupling rest on a further run, with no atom moved. All the others leave it out.", "The hull is built from a list of measured and predicted phases of these elements, in the same method. Most of those were relaxed by a learned potential and then loosely by DFT, which in a few left the potential's cell as it was.", "In our tests the cohesive energies of 22 transition metals missed by 0.4 eV per atom on average, and a compound carries its elements' errors in proportion.", "The states at the Fermi level are averaged over about 0.1 eV.", "A label such as Au1 counts that element's sites, in the structure's order.", "The formation energy is relative to fcc Sr (ferromagnetic in r²SCAN, unlike the real metal; the moments lower that metal by about 8 meV per Sr atom), fcc Ca and fcc Au.", "Our list of phases has no other structure of this formula, so none was compared."], "structure": {"cell": {"a": 3.978, "b": 28.268, "c": 4.541}, "sites": [["Sr", "4c", 0, 0.0734, 0.25], ["Ca", "4c", 0, 0.7934, 0.25], ["Au", "4c", 0, 0.3757, 0.25], ["Au", "4c", 0, 0.4729, 0.25], ["Au", "4c", 0, 0.6847, 0.25]], "relaxed_in": "r²SCAN", "before_relaxation": {"source": "a calculated one from the Alexandria database", "space_group": "Cmcm", "cell": {"a": 3.97, "b": 28.744, "c": 4.58}, "sites": [["Sr", "4c", 0, 0.0736, 0.25], ["Ca", "4c", 0, 0.7932, 0.25], ["Au", "4c", 0, 0.3756, 0.25], ["Au", "4c", 0, 0.4726, 0.25], ["Au", "4c", 0, 0.6856, 0.25]]}}, "values": {"formation_energy_eV_per_atom": -0.817, "energy_above_hull_meV_per_atom": 6, "cohesive_energy_eV_per_atom": 3.65, "band_gap_eV": 0.0, "states_at_fermi_level_per_eV_per_atom": 0.38, "unenhanced_sommerfeld_coefficient_mJ_per_K2_per_mol_of_atoms": 0.89, "density_g_per_cm3": 9.35, "volume_Å3_per_atom": 25.53, "magnetic_order": "none", "formation_energy_with_spin_orbit_eV_per_atom": -0.81, "band_gap_with_spin_orbit_eV": 0.0, "states_at_fermi_level_with_spin_orbit_per_eV_per_atom": 0.41, "dimensions_of_bonding": 3, "is_polar": false, "nearest_neighbours_Å": {"Au–Au": 2.74, "Ca–Au": 3.06, "Sr–Au": 3.29}, "neighbours": {"Sr": "12 Au at 3.29 to 3.72 Å", "Ca": "7 Au (2 at 3.06, 1 at 3.07 and 4 at 3.08 Å)", "Au1": "3 Au (1 at 2.75 and 2 at 2.84 Å), 2 Ca at 3.06 Å and 4 Sr at 3.34 Å", "Au2": "3 Au (2 at 2.74 and 1 at 2.75 Å) and 6 Sr (4 at 3.29 and 2 at 3.47 Å)", "Au3": "2 Au at 2.84 Å, 5 Ca (1 at 3.07 and 4 at 3.08 Å) and 2 Sr at 3.72 Å"}, "shortest_distances_of_other_pairs_Å": {"Ca–Ca": 3.89, "Sr–Sr": 3.98}, "lowest_mixture_of_other_formulas": [{"formula": "SrCa2Au4", "space_group": "Immm", "share_of_atoms": 0.7, "formation_energy_eV_per_atom": -0.835, "structure_is_by_analogy": true}, {"formula": "SrAu2", "space_group": "Imma", "share_of_atoms": 0.3, "formation_energy_eV_per_atom": -0.793, "structure_is_from": "the Materials Project"}], "energy_above_that_mixture_meV_per_atom": 6}, "notes_on_the_results": {"notes": ["The relaxed crystal is itself among the listed phases, one from Alexandria.", "No lower state came from starting with parallel spins."]}, "run_times": {"relaxation_and_ground_state": ["The learned potential PET-MAD, first guess at the structure, which DFT may not use (10 atoms): 11 s on 4 vCPUs (AMD EPYC).", "r²SCAN single point, 4 runs (10 atoms): from 9 s (140 k-points, light settings) to 23 s (140 k-points, spin-polarised, light settings) on 4 vCPUs (AMD EPYC), summing to 65 s.", "r²SCAN single point (10 atoms, 495 k-points): 16 s on 16 vCPUs (AMD EPYC).", "r²SCAN relaxation, 2 runs (10 atoms): 13 s (160 k-points, 6 steps) and 23 s (495 k-points, 5 steps) on 16 vCPUs (AMD EPYC).", "r²SCAN single point with band energies (10 atoms, 200 k-points, bands at 179 k-points): 19 s on 16 vCPUs (AMD EPYC).", "r²SCAN single point with density of states (10 atoms, 100 k-points, 800-point k-mesh for the density of states): 14 s on 16 vCPUs (AMD EPYC).", "r²SCAN+SOC single point with density of states (10 atoms, 100 k-points, 800-point k-mesh for the density of states): 44 s on 16 vCPUs (AMD EPYC).", "Together these used 39 vCPU-minutes."]}}